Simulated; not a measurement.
{"formula": "BaRhGa4", "space_group": "Pmma", "property": "plasma frequency and Fermi velocity", "method": {"name": "r²SCAN", "program": "The DFT code and BoltzTraP2 26.3.1", "known_error": "In our tests on 28 metals, its plasma frequencies missed the measured ones by 13% in the median and were mostly too high, most of all in the magnets Fe and FeSn, at 1.7 and 2.6 times the measured."}, "notes": ["BoltzTraP2 interpolated the bands from 984 irreducible k-points. The sums over the Fermi surface are at 300 K, without spin–orbit coupling. The plasma frequency is Drude's, unscreened. All electrons are taken to have one mean free path λ, which isn't calculated. Correlations that make electrons heavier are left out."], "structure": {"cell": {"a": 7.894, "b": 4.146, "c": 7.755}, "sites": [["Ba", "2e", 0.25, 0, 0.3984], ["Rh", "2e", 0.25, 0, 0.8329], ["Ga", "2a", 0, 0, 0], ["Ga", "2f", 0.25, 0.5, 0.0609], ["Ga", "4j", 0.0683, 0.5, 0.742]], "relaxed_in": "r²SCAN", "starting_structure": "a calculated one from the Alexandria database"}, "values": {"plasma_frequency_eV": 3.85, "rms_fermi_velocity_1e5_m_per_s": 5.92, "resistivity_times_mean_free_path_1e-16_ohm_m2": 20.7, "lowest_plasma_frequency_eV": 3.22, "highest_plasma_frequency_eV": 4.44, "resistivity_times_mean_free_path_along_best_axis_1e-16_ohm_m2": 16.3, "resistivity_times_mean_free_path_along_worst_axis_1e-16_ohm_m2": 25.7}, "ground_state": {"method": "r²SCAN", "program": "dft", "energy_above_hull_meV_per_atom": 56, "magnetic_order": "none"}, "notes_on_the_results": {"notes": ["The plasma frequency is 4.44 eV along b, 3.79 along a and 3.22 along c, with a root mean square of 3.85. On their own k-mesh, these sums have 0.34 states per eV and atom at the Fermi level.", "The resistivity times λ is 16.3 × 10⁻¹⁶ Ω m² along b, 22.3 along a and 25.7 along c, with a harmonic mean of 20.7."]}, "run_times": {"this_property": ["r²SCAN single point with band energies, 7 runs (12 atoms, 192 k-points): from 15 s (bands at 63 k-points) to 41 s (bands at 984 k-points) on 16 vCPUs (AMD EPYC), summing to 2.7 min.", "BoltzTraP2, band interpolation and Boltzmann transport, 4 runs (12 atoms): from 4 s (6 bands, 63 irreducible k-points) to 9 s (7 bands, 984 irreducible k-points) on 4 vCPUs (AMD EPYC), summing to 23 s.", "Together these used 45 vCPU-minutes."]}}